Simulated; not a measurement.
{"formula": "BaAg2SiSe3S", "space_group": "P1", "property": "Raman spectrum", "method": {"name": "harmonic modes at Γ, from force constants by displacements in r²SCAN+rVV10, and Born charges and Raman tensors by perturbation theory in r²SCAN, with Placzek's formula for a powder's areas at 532 nm and 300 K, off resonance", "program": "The DFT code, with our own scripts for the modes, their symmetries and their areas", "known_error": "In our tests on 40 insulators, half of 110 measured Raman lines were met within 1.4%, and nine in ten within 7%; the line of largest area was the one that is measured strongest in 8 of 10 crystals (whose spectra we took from memory), and no efficiency was set against a measured one."}, "notes": ["Strongest means of largest area. Widths aren't calculated, and a narrow line may stand taller.", "Only a few kinds of bond are examined in naming a mode's motion, so it may also stretch others.", "Stability away from Γ wasn't calculated.", "The remaining notes are on the crystal's structure and ground state.", "r²SCAN+rVV10 puts Cu's and Ag's filled d levels too high, so such a compound's gap is typically 0.6 to 1.1 eV too narrow, and can close."], "caution": "Some of these results are doubtful; see the notes after them.", "structure": {"cell": {"a": 6.339, "b": 6.43, "c": 6.42, "alpha": 112.78, "beta": 114.26, "gamma": 101.07}, "sites": [["Ag", "1a", 0, 0, 0], ["Ag", "1a", 0.3669, 0.3692, 0.9712], ["Ba", "1a", 0.1791, 0.6934, 0.476], ["Si", "1a", 0.6983, 0.1868, 0.4789], ["Se", "1a", 0.3526, 0.8413, 0.1019], ["Se", "1a", 0.6511, 0.5294, 0.4799], ["Se", "1a", 0.7193, 0.2191, 0.8541], ["S", "1a", 0.0312, 0.1668, 0.4844]], "relaxed_in": "r²SCAN+rVV10", "starting_structure": "a calculated one from the Open Quantum Materials Database"}, "values": {"lines_allowed_by_symmetry": 21, "strongest_line_cm-1": 269, "strongest_line_percent_of_area": 30, "strongest_line_efficiency_1e-9_per_cm_per_sr": 1000, "total_efficiency_1e-9_per_cm_per_sr": 3400, "lines": [{"frequency_cm-1": 37, "symmetry": "A", "area_percent_of_strongest": null, "kinetic_energy_and_motion": "Ba 36%, Ag 35%, Se 27%"}, {"frequency_cm-1": 44, "symmetry": "A", "area_percent_of_strongest": null, "kinetic_energy_and_motion": "Ag 88%"}, {"frequency_cm-1": 46, "symmetry": "A", "area_percent_of_strongest": null, "kinetic_energy_and_motion": "Ag 59%, Se 20%, Ba 20%"}, {"frequency_cm-1": 49, "symmetry": "A", "area_percent_of_strongest": null, "kinetic_energy_and_motion": "Ag 56%, Ba 24%"}, {"frequency_cm-1": 56, "symmetry": "A", "area_percent_of_strongest": 80, "kinetic_energy_and_motion": "Ag 72%, Se 18%"}, {"frequency_cm-1": 74, "symmetry": "A", "area_percent_of_strongest": 7, "kinetic_energy_and_motion": "Ag 58%, Se 26%"}, {"frequency_cm-1": 99, "symmetry": "A", "area_percent_of_strongest": 2, "kinetic_energy_and_motion": "Se 35%, Ba 27%, Ag 26%"}, {"frequency_cm-1": 108, "symmetry": "A", "area_percent_of_strongest": 2, "kinetic_energy_and_motion": "Ba 40%, Se 36%"}, {"frequency_cm-1": 116, "symmetry": "A", "area_percent_of_strongest": 1, "kinetic_energy_and_motion": "Se 57%, Ba 38%"}, {"frequency_cm-1": 122, "symmetry": "A", "area_percent_of_strongest": "<1", "kinetic_energy_and_motion": "Se 80%, Ba 17%"}, {"frequency_cm-1": 136, "symmetry": "A", "area_percent_of_strongest": 4, "kinetic_energy_and_motion": "Se 61%, S 23%"}, {"frequency_cm-1": 149, "symmetry": "A", "area_percent_of_strongest": 8, "kinetic_energy_and_motion": "Se 82%"}, {"frequency_cm-1": 155, "symmetry": "A", "area_percent_of_strongest": 34, "kinetic_energy_and_motion": "Se 63%"}, {"frequency_cm-1": 164, "symmetry": "A", "area_percent_of_strongest": 23, "kinetic_energy_and_motion": "Se 62%, Ag 24%"}, {"frequency_cm-1": 189, "symmetry": "A", "area_percent_of_strongest": 14, "kinetic_energy_and_motion": "Se 50%, S 41%"}, {"frequency_cm-1": 202, "symmetry": "A", "area_percent_of_strongest": 12, "kinetic_energy_and_motion": "Se 62%, Ag 29%"}, {"frequency_cm-1": 246, "symmetry": "A", "area_percent_of_strongest": 45, "kinetic_energy_and_motion": "S 76%"}, {"frequency_cm-1": 269, "symmetry": "A", "area_percent_of_strongest": 100, "kinetic_energy_and_motion": "Se 43%, S 39%, Si 16%"}, {"frequency_cm-1": 401, "symmetry": "A", "area_percent_of_strongest": 2, "kinetic_energy_and_motion": "Si 83%, Se 17%"}, {"frequency_cm-1": 410, "symmetry": "A", "area_percent_of_strongest": 2, "kinetic_energy_and_motion": "Si 83%, Se 17%"}, {"frequency_cm-1": 496, "symmetry": "A", "area_percent_of_strongest": 2, "kinetic_energy_and_motion": "Si 60%, S 39%; stretches Si–S"}], "optical_modes_by_where_symmetry_allows_them": {"Raman and infrared": "21A"}, "mean_electronic_permittivity": 6.39}, "ground_state": {"method": "r²SCAN+rVV10", "program": "dft", "energy_above_hull_meV_per_atom": 8, "magnetic_order": "none"}, "notes_on_the_results": {"notes": ["Its lines under 50 cm⁻¹ aren't counted among the strongest, in the shares or in the efficiencies. They lie close to the laser's own line, and their areas go nearly as the inverse square of an unsure frequency. As calculated, and in percent of the strongest line above 50 cm⁻¹, those areas are 8 at 37, 83 at 44, 29 at 46 and 24 at 49 cm⁻¹.", "The line at 56 cm⁻¹ is 80% as strong as the strongest, so the calculation's error could make them change places.", "In the vibration at 269 cm⁻¹, with the largest move of an atom taken as 0.1 Å, the first-order changes of length include +0.03 Å for Si–S (2.13 Å long), +0.06 Å for Si–Se (2.28 Å long), −0.07 to −0.01 Å for Ag–S (2.51 to 2.77 Å long, and changing most at 2.51), −0.02 to 0.00 Å for Ag–Se (2.58 to 2.96 Å long, and changing most at 2.85), −0.03 to +0.01 Å for Ba–Se (3.32 to 3.38 Å long, and changing most at 3.35) and −0.06 to +0.01 Å for Ba–S (3.34 to 3.36 Å long, and changing most at 3.34).", "For the three strongest lines above 50 cm⁻¹, the sites with at least 15% of the kinetic energy are: S (39%), Se2 (16%), Si (16%) and Se1 (16%) in the A line at 269 cm⁻¹; Ag2 (43%) and Ag1 (29%) in the A line at 56 cm⁻¹; S (76%) in the A line at 246 cm⁻¹. An element's sites are numbered in the structure's order.", "With a least direct gap of only 1.12 eV in r²SCAN+rVV10, the Raman strengths are rough, and in our test a gap of 1.2 eV gave ZnO the wrong strongest line. They grow fast as a gap narrows, so any error in the gap shows in them, and a laser of 2.33 eV that is near the real gap, or above it, gives other strengths, by resonance.", "Polar modes are given at their transverse frequencies, with only the Raman area that is scattered within about 15 cm⁻¹ of those. Their longitudinal and oblique waves scatter at other frequencies, up to 517 cm⁻¹, and are left out of the lines, the total and the shares."]}, "run_times": {"this_property": ["r²SCAN+rVV10 finite-difference Γ-point phonons with their ground state (8 atoms, 5×5×5 k-mesh): 3.8 min on 16 vCPUs (AMD EPYC).", "r²SCAN DFPT permittivity and Born charges with their ground state (8 atoms, 5×5×5 k-mesh, further k-points of its own for the field's response): 51 s on 16 vCPUs (AMD EPYC).", "r²SCAN DFPT Raman tensors and χ⁽²⁾ with their ground state (8 atoms, 4×4×4 k-mesh, 7×7×7 k-mesh for the density and further k-points of its own for the field's response): 7.1 min on 16 vCPUs (AMD EPYC).", "Together these used 3.2 vCPU-hours."]}}